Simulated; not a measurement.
{"formula": "Zr2TeSe3", "space_group": "C2/m", "property": "relaxed structure and formation energy", "method": {"name": "r²SCAN+rVV10", "program": "dft", "known_error": "On layered crystals in our tests, it missed measured formation enthalpies by 0.08 eV per atom and volumes by 1.9% on average. Its competing phases and elements may have used any of our builds. Put on one zero, their energies agreed within 0.13 meV per atom in nine of ten, but about one magnetic run in fifty ended in another state."}, "notes": ["A learned potential took the relaxation's first steps, and DFT finished it. No distortion of lower symmetry was looked for, except any that an order of spins or orbitals brings, so the crystal may be unstable against one.", "The values with spin–orbit coupling rest on a further run, with no atom moved. All the others leave it out. The states at the Fermi level that it has with the coupling are averaged over about 0.1 eV.", "The hull is built from a list of measured and predicted phases of these elements, in the same method. Most of those were relaxed by a learned potential and then loosely by DFT, which in a few left the potential's cell as it was.", "In our tests the cohesive energies of 22 transition metals missed by 0.4 eV per atom on average, and a compound carries its elements' errors in proportion.", "A label such as Zr1 counts that element's sites, in the structure's order.", "The formation energy is relative to ω-Zr (lower in r²SCAN+rVV10 than its usual form), trigonal Te and trigonal Se.", "Our list of phases has no other structure of this formula, so none was compared."], "caution": "Some of these results are doubtful; see the notes after them.", "structure": {"cell": {"a": 14.427, "b": 3.84, "c": 13.296, "beta": 117.56}, "sites": [["Zr", "4i", 0.2463, 0, 0.1213], ["Zr", "4i", 0.2526, 0, 0.6242], ["Te", "4i", 0.1077, 0, 0.7196], ["Se", "4i", 0.1287, 0, 0.23], ["Se", "4i", 0.3715, 0, 0.0186], ["Se", "4i", 0.3705, 0, 0.5177]], "relaxed_in": "r²SCAN+rVV10", "before_relaxation": {"source": "a calculated one from the Alexandria database", "space_group": "C2/m", "cell": {"a": 15.198, "b": 3.839, "c": 13.31, "beta": 115.63}, "sites": [["Zr", "4i", 0.249, 0, 0.1232], ["Zr", "4i", 0.2501, 0, 0.6224], ["Te", "4i", 0.1115, 0, 0.7222], ["Se", "4i", 0.1374, 0, 0.2354], ["Se", "4i", 0.3639, 0, 0.012], ["Se", "4i", 0.3661, 0, 0.5165]]}}, "values": {"formation_energy_eV_per_atom": -1.435, "energy_above_hull_meV_per_atom": 6, "cohesive_energy_eV_per_atom": 5.2, "band_gap_eV": 0.1, "gap_is_direct": false, "least_direct_gap_eV": 0.19, "density_g_per_cm3": 5.56, "volume_Å3_per_atom": 27.21, "magnetic_order": "none", "formation_energy_with_spin_orbit_eV_per_atom": -1.434, "band_gap_with_spin_orbit_eV": 0.0, "states_at_fermi_level_with_spin_orbit_per_eV_per_atom": 0.03, "dimensions_of_bonding": 2, "is_polar": false, "nearest_neighbours_Å": {"Zr–Se": 2.67, "Zr–Te": 2.9}, "neighbours": {"Zr1": "4 Se (2 at 2.67, 1 at 2.69 and 1 at 2.72 Å) and 2 Te at 2.91 Å [ZrSe₄Te₂ octahedron, angles 83 to 93°]", "Zr2": "5 Se (1 at 2.67 and 4 at 2.70 Å) and 1 Te at 2.90 Å [ZrSe₅Te octahedron]", "Te": "3 Zr (1 at 2.90 and 2 at 2.91 Å)", "Se1": "3 Zr (1 at 2.69 and 2 at 2.70 Å)", "Se2": "3 Zr (2 at 2.67 and 1 at 2.72 Å)", "Se3": "3 Zr (1 at 2.67 and 2 at 2.70 Å)"}, "shortest_distances_of_other_pairs_Å": {"Zr–Zr": 3.79}, "lowest_mixture_of_other_formulas": [{"formula": "ZrSe2", "space_group": "P-3m1", "share_of_atoms": 0.75, "formation_energy_eV_per_atom": -1.57, "structure_is_from": "the Materials Project"}, {"formula": "ZrTe2", "space_group": "P-3m1", "share_of_atoms": 0.25, "formation_energy_eV_per_atom": -1.057, "structure_is_from": "the Materials Project"}], "energy_above_that_mixture_meV_per_atom": 6}, "notes_on_the_results": {"notes": ["With a gap as narrow as this crystal's, r²SCAN+rVV10 can put the wrong valley lowest, as it does in Ge.", "Through its 2 Te and 4 Se, Zr1 shares edges with 6 Zr. Through its 1 Te and 5 Se, Zr2 shares edges with 6 Zr.", "The strongest bonds, judged by their lengths, form layers, and the shortest contact between those is Te–Se at 3.76 Å.", "No moments survive from a start with parallel spins.", "The band gap is indirect, from Γ to the zone-boundary point k = (0.5, 0.5, 0). The least direct gap lies at Γ. Here k is in the reciprocal axes of the conventional cell.", "With spin–orbit coupling it has no gap, as the valence and conduction bands touch.", "In r²SCAN+rVV10, a gap as narrow as this crystal's is often half the real one, or less."]}, "run_times": {"relaxation_and_ground_state": ["The learned potential PET-MAD, first guess at the structure, which DFT may not use (12 atoms): 14 s on 4 vCPUs (AMD EPYC).", "r²SCAN+rVV10 single point, 3 runs (12 atoms): from 10 s (48 k-points, light settings) to 21 s (36 k-points, spin-polarised) on 4 vCPUs (AMD EPYC), summing to 42 s.", "r²SCAN+rVV10 single point, 2 runs (12 atoms): 8 s (48 k-points, spin-polarised, light settings) and 9 s (160 k-points) on 16 vCPUs (AMD EPYC).", "r²SCAN+rVV10 relaxation, 2 runs (12 atoms): 15 s (54 k-points, 8 steps) and 17 s (135 k-points, 4 steps) on 16 vCPUs (AMD EPYC).", "r²SCAN+rVV10 single point with band energies, 2 runs (12 atoms, 80 k-points): 9 s (bands at 28 k-points) and 18 s (bands at 132 k-points) on 16 vCPUs (AMD EPYC).", "r²SCAN+rVV10+SOC single point with band energies (12 atoms, 48 k-points, bands at 10 k-points): 15 s on 16 vCPUs (AMD EPYC).", "r²SCAN+rVV10+SOC single point with density of states (12 atoms, 80 k-points, 640-point k-mesh for the density of states): 61 s on 16 vCPUs (AMD EPYC).", "Together these used 44 vCPU-minutes."]}}